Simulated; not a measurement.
{"title": "H(g) + H* → H₂(g), at a surface N atom on H-covered GaN(000-1)", "sort": "abstraction by a radical", "process": "epitaxy on GaN from the vapour, or its doping, pretreatment or contamination", "equation": "H(g) + H* → H₂(g)", "surface": "H-covered GaN(000-1): the face that ends in N. Three top atoms in four bear H. The site is a surface N atom. In the equation, * marks a group on the surface.", "molecules": ["atomic hydrogen"], "series": [{"series": "abstraction by a radical, as the face changes (reaction: H(g) + H* → H₂(g); crystal: GaN; cover of the other sites: H)", "what_changes": "the face", "here": "(000-1), at a surface N atom, with one top atom in four uncovered"}, {"series": "abstraction by a radical, as the crystal changes (reaction: H(g) + H* → H₂(g); face: (000-1); cover of the other sites: H)", "what_changes": "the crystal", "here": "GaN, at a surface N atom, with one top atom in four uncovered"}, {"series": "abstraction by a radical, as the reaction changes (crystal: GaN; face: (000-1); cover of the other sites: H; at a surface N atom, with one top atom in four uncovered)", "what_changes": "the reaction", "here": "H(g) + H* → H₂(g)"}], "method": {"slab": "The slab has 8 atomic layers, and was built at the bulk's r²SCAN+rVV10 lattice constants. Its lowest two layers are held, as is the underside's ending of H on three dangling bonds in four and NH₃ on the fourth. The top's reconstruction and cover were chosen, and weren't tested against others. For this record DFT relaxed all but the 45 held atoms of the slab's 126 (Ga₄₈N₅₁H₂₇), in a periodic cell of 11.01 by 11.01 Å at 120° (1.05 nm²) that is 25 Å high.", "dft": "Plane-wave PAW DFT in our DFT code, with a cutoff of 510 eV (around which the plane waves fade out), a 2×2 mesh of k-points shifted from Γ by 0.5 and 0.5 of a step, Gaussian smearing of 0.02 eV and a dipole correction. Each gas is one molecule in a box, at the same cutoff. Structures were converged on r²SCAN+rVV10's own forces, to 0.03 eV/Å unless a doubt says otherwise, by our optimiser, in which a learned potential only chooses the next point. Each energy is then a single point with a search for lower electronic states, magnetic ones included. The values in HSE06-D3(BJ), rev-vdW-DF2 and RPBE are such single points on r²SCAN+rVV10's structures, and not those methods' own minima or saddles. RPBE has no dispersion term, so can put a state that dispersion binds, as it does a large adsorbed molecule, far too high.", "search": "Paths were searched with the potential PET-MAD (PET-MAD-S 1.6, learned from r²SCAN without spin), with D3(BJ) added. From 1 choice of reacting atoms it relaxed 100 poses with the bonds half made, tried to climb from 6 of them to saddles, and drove the bonds from 10 other starts, and found 16 paths, repeats included. 2 of the lowest paths were then tried in DFT. The record gives one that runs downhill from the gas if there is one, and otherwise the lowest, preferring those without side reactions. Each saddle has a negative curvature in DFT, and was followed down on both sides. A lower path, or another reaction altogether, may exist. Any barrier between the gas and the path's start wasn't searched for in DFT.", "zero_point_terms": "They are harmonic, from the vibrations of 6 atoms at and around the reacting bonds, with all the others held. Each is for r²SCAN+rVV10's own states, and needn't suit a method whose value is between others.", "warnings": "The optimiser's points go through the program's interface for dynamics, which can warn of a trajectory's energy whenever the search jumps to an unrelated structure. A real change of electronic state at a given structure shows against its single point, and is then listed as a doubt."}, "known_errors": ["This sort of step missed our check against measurements. Against 3 measured activation energies for an H atom to take hydrogen from silicon or diamond, with zero-point terms added and the lowest of our mechanisms for each, r²SCAN+rVV10 was off by 0.15 eV on average (131% of their mean size), and too low in each. Most of that error is diamond's, as silicon has almost no barrier.", "In 94 random steps of this kind, a second search with two to four times the tries found a path more than 0.1 eV lower, or one with no barrier, in 6, where barriers averaged 1.0 eV. Six slower ones hadn't ended, and neither search can find a mechanism that wasn't among its routes.", "On our structures, mostly of non-metals, VASP's single points repeated 133 of r²SCAN+rVV10's barriers to 0.008 eV on average (1% of their mean size), and 159 reaction energies to 0.012 eV (1%). A finer k-mesh moved such values by under 0.01 eV on average (under 1%), and by 0.17 eV at most.", "Energies are electronic ones, extrapolated to no smearing, with no zero-point, thermal or entropy terms and no spin–orbit coupling. They hold for this slab and coverage, and the slab's size wasn't varied for this case."], "reacting_bonds": {"site_and_mechanism": "the radical bonds to the H atom", "bonds_to_form": ["H127–H125"], "bonds_to_break": ["N5–H125"]}, "outcome": "One saddle was found on the path.", "values": [{"quantity": "barrier", "definition": "The energy of the saddle less that of the path's start.", "eV": {"r²SCAN+rVV10": 0.29, "HSE06-D3(BJ)": 0.45, "rev-vdW-DF2": 0.17, "RPBE": 0.22}, "agreement": "The slab's 3 methods with dispersion span 0.28 eV, or 97% of r²SCAN+rVV10's value.", "zero_point_term_to_add_eV": {"r²SCAN+rVV10": -0.07}}, {"quantity": "saddle's energy from the gas", "definition": "The energy of the saddle less that of the reactants apart. It's negative where the saddle lies below the gas's level.", "eV": {"r²SCAN+rVV10": 0.2, "HSE06-D3(BJ)": 0.42, "rev-vdW-DF2": 0.06, "RPBE": 0.28}, "agreement": "The slab's 3 methods with dispersion agree on the sign, and span 0.36 eV, or 180% of r²SCAN+rVV10's value. RPBE, without dispersion, has the same sign as r²SCAN+rVV10.", "zero_point_term_to_add_eV": {"r²SCAN+rVV10": -0.05}}, {"quantity": "reverse barrier", "definition": "The energy of the saddle less that of the path's end.", "eV": {"r²SCAN+rVV10": 0.22, "HSE06-D3(BJ)": 0.19, "rev-vdW-DF2": 0.19, "RPBE": 0.29}, "agreement": "The slab's 3 methods with dispersion span 0.03 eV, or 14% of r²SCAN+rVV10's value.", "zero_point_term_to_add_eV": {"r²SCAN+rVV10": -0.05}}, {"quantity": "largest rise", "definition": "Each method's own largest rise from one state to a later one, between the reactants and the products, among the states that it calculated. In r²SCAN+rVV10 it's from the path's start to the saddle.", "eV": {"r²SCAN+rVV10": 0.29, "HSE06-D3(BJ)": 0.45, "rev-vdW-DF2": 0.17, "RPBE": 0.28}, "agreement": "The slab's 3 methods with dispersion span 0.28 eV, or 97% of r²SCAN+rVV10's value.", "zero_point_term_to_add_eV": {"r²SCAN+rVV10": -0.07}}, {"quantity": "adsorption energy", "definition": "The energy of the path's start less that of the reactants apart. It's negative where the gas binds, before it reacts. Only places near the reacting sites were searched.", "eV": {"r²SCAN+rVV10": -0.09, "HSE06-D3(BJ)": -0.03, "rev-vdW-DF2": -0.11, "RPBE": 0.07}, "agreement": "The slab's 3 methods with dispersion agree on the sign, and span 0.08 eV. RPBE, without dispersion, has the opposite sign to r²SCAN+rVV10.", "zero_point_term_to_add_eV": {"r²SCAN+rVV10": 0.02}}, {"quantity": "reaction energy", "definition": "The energy of the products apart less that of the reactants apart. It's negative where the step releases energy. The surface after was relaxed from this path's end, and may not be in its lowest form.", "eV": {"r²SCAN+rVV10": 0.05, "HSE06-D3(BJ)": 0.31, "rev-vdW-DF2": -0.05, "RPBE": -0.03}, "agreement": "The slab's 3 methods with dispersion disagree on the sign, and span 0.36 eV.", "zero_point_term_to_add_eV": {"r²SCAN+rVV10": -0.05}}, {"quantity": "reaction energy before anything leaves", "definition": "The energy of the path's end less that of the reactants apart.", "eV": {"r²SCAN+rVV10": -0.02, "HSE06-D3(BJ)": 0.23, "rev-vdW-DF2": -0.13, "RPBE": -0.01}, "agreement": "The slab's 3 methods with dispersion disagree on the sign, and span 0.36 eV.", "zero_point_term_to_add_eV": {"r²SCAN+rVV10": 0.0}}, {"quantity": "desorption energy of what leaves", "definition": "The energy of the products apart less that of the path's end. It includes the surface's relaxation afterwards, and no barrier to it was searched for.", "eV": {"r²SCAN+rVV10": 0.07, "HSE06-D3(BJ)": 0.09, "rev-vdW-DF2": 0.08, "RPBE": -0.02}, "agreement": "The slab's 3 methods with dispersion agree on the sign, and span 0.02 eV.", "zero_point_term_to_add_eV": {"r²SCAN+rVV10": -0.05}}], "rate_constants": {"about": "log₁₀ of rates in s⁻¹ over one saddle at one site, by harmonic transition-state theory. Each takes its method's energies, and r²SCAN+rVV10's quantum vibrations of the atoms that the zero-point terms cover, with those under 50 cm⁻¹ raised to that. The spread is that of the methods with dispersion. It isn't the whole error, since tunnelling, other paths, anharmonic motion and the other atoms' entropy are left out. None is given where a barrier is too low for the theory, or from a molecule that the method binds by under 3kT. They haven't been checked against measurements, and aren't rates of growth or etching.", "tables": [{"of": "From the gas over the saddle. It's for a free site and an ideal gas at 1 Torr, and holds while adsorbed molecules mostly desorb again. None is given where they would mostly fill the site.", "rates": [{"celsius": 700, "log10_per_second": {"r²SCAN+rVV10": 4.8, "HSE06-D3(BJ)": 3.7, "rev-vdW-DF2": 5.5, "RPBE": 4.4}, "spread_in_decades": 1.8}, {"celsius": 900, "log10_per_second": {"r²SCAN+rVV10": 5.0, "HSE06-D3(BJ)": 4.0, "rev-vdW-DF2": null, "RPBE": 4.6}}, {"celsius": 1100, "log10_per_second": {"r²SCAN+rVV10": 5.1, "HSE06-D3(BJ)": 4.3, "rev-vdW-DF2": null, "RPBE": 4.8}}]}]}, "notes": ["Where two minima follow each other on the path, the saddle between them wasn't located. They can differ in conformation or in bonding.", "In the potential, 4 of the 16 paths that were found reached the product with no saddle."], "states": {"about": "All of these are r²SCAN+rVV10's, unless a key names another method. An atom's number is its place in the cell, and a bonded neighbour is any atom within about 1.3 times the sum of the covalent radii, which at a saddle can be a mere contact. Energies count from the surface before the step, with any arriving gas far away. An imaginary wavenumber is from DFT's curvature along a direction that the optimiser's model gave, so its size is a lower limit. Stiff vibrations are the harmonic ones above 1300 cm⁻¹, of the atoms around the reacting bonds alone. Atoms' moments are Hirshfeld's. A slab's gap and edges are those of the whole thin slab at its k-points, surface states and underside included, so they aren't the material's own. Those points omit Γ, so they can overstate even the slab's gap, and serve only to compare states. Where a molecule has no bound empty level, its LUMO is a state of its box. The dipole is the whole cell's, and is positive where its positive end is on top.", "in_order": [{"state": "the surface before the step", "is": "a minimum", "lengths_Å": {"N5–H125": 1.02}, "stiff_vibrations_per_cm": [3454], "bonded_neighbours_Å": {"N5": "H125 1.02, Ga18 1.94, Ga15 1.96, Ga19 1.96", "H125": "N5 1.02"}, "bader_charges_e": {"N5": -1.47, "H125": 0.35}, "gap_eV": {"r²SCAN+rVV10": 3.11, "HSE06-D3(BJ)": 3.84}, "band_edges_from_the_vacuum_eV": {"r²SCAN+rVV10": {"highest_filled": -4.45, "lowest_empty": -1.34}, "HSE06-D3(BJ)": {"highest_filled": -4.94, "lowest_empty": -1.1}}, "dipole_e_Å": 0.14}, {"state": "the arriving gas", "is": "an atom of H", "bonded_neighbours_Å": {"H127": "none"}, "bader_charges_e": {"H127": 0.0}, "moments_muB": {"molecule": 1.0, "H127": 1.0}}, {"state": "the path's start", "is": "a minimum", "energy_eV": -0.09, "lengths_Å": {"H127–H125": 2.04, "N5–H125": 1.02}, "stiff_vibrations_per_cm": [3407], "bonded_neighbours_Å": {"N5": "H125 1.02, Ga18 1.94, Ga15 1.96, Ga19 1.96", "H125": "N5 1.02", "H127": "none"}, "bader_charges_e": {"N5": -1.47, "H125": 0.34, "H127": -0.01}, "moments_muB": {"cell": 1.0, "H127": 0.84}, "gap_eV": {"r²SCAN+rVV10": 1.1, "HSE06-D3(BJ)": 2.85}, "dipole_e_Å": 0.1}, {"state": "intermediate 1", "is": "a minimum", "energy_eV": -0.08, "lengths_Å": {"H127–H125": 1.73, "N5–H125": 1.03}}, {"state": "the saddle", "is": "a saddle", "energy_eV": 0.2, "lengths_Å": {"H127–H125": 0.87, "N5–H125": 1.37}, "angles_deg": {"N5–H125–H127": 178}, "imaginary_wavenumber_per_cm": 969, "stiff_vibrations_per_cm": [2137], "bonded_neighbours_Å": {"N5": "Ga18 1.93, Ga15 1.95, Ga19 1.95", "H125": "H127 0.87", "H127": "H125 0.87"}, "bader_charges_e": {"N5": -1.31, "H125": 0.18, "H127": -0.09}, "moments_muB": {"cell": 1.0, "N5": 0.48, "H127": 0.29}, "gap_eV": {"r²SCAN+rVV10": 0.83, "HSE06-D3(BJ)": 1.68}, "dipole_e_Å": 0.0}, {"state": "the path's end", "is": "a minimum", "energy_eV": -0.02, "lengths_Å": {"H127–H125": 0.75, "N5–H125": 2.47}, "stiff_vibrations_per_cm": [4342], "bonded_neighbours_Å": {"N5": "Ga18 1.91, Ga15 1.93, Ga19 1.93", "H125": "H127 0.75", "H127": "H125 0.75"}, "bader_charges_e": {"N5": -1.25, "H125": 0.01, "H127": -0.02}, "moments_muB": {"cell": 1.0, "N5": 0.71}, "gap_eV": {"r²SCAN+rVV10": 0.74, "HSE06-D3(BJ)": 1.66}, "dipole_e_Å": 0.03}, {"state": "the surface after the step", "is": "a minimum", "bonded_neighbours_Å": {"N5": "Ga18 1.91, Ga19 1.92, Ga15 1.93"}, "bader_charges_e": {"N5": -1.24}, "moments_muB": {"cell": 1.0, "N5": 0.73}, "gap_eV": {"r²SCAN+rVV10": 0.77, "HSE06-D3(BJ)": 1.7}, "band_edges_from_the_vacuum_eV": {"r²SCAN+rVV10": {"highest_filled": -4.59, "lowest_empty": -3.82}, "HSE06-D3(BJ)": {"highest_filled": -5.07, "lowest_empty": -3.37}}, "dipole_e_Å": 0.04}, {"state": "the leaving gas", "is": "a molecule of H₂", "lengths_Å": {"H127–H125": 0.74}, "stiff_vibrations_per_cm": [4428], "bonded_neighbours_Å": {"H125": "H127 0.74", "H127": "H125 0.74"}, "bader_charges_e": {"H125": 0.0, "H127": 0.0}, "homo_lumo_gap_eV": {"r²SCAN+rVV10": 10.91, "HSE06-D3(BJ)": 11.48}}]}, "structures": {"about": "Positions in Å of the reacting groups and the atoms that hold them, with the vacuum along +z. The slab is periodic in its plane, so two bonded atoms may be printed a cell apart. The minima and saddles are r²SCAN+rVV10's.", "the path's start": "N5 1.84 3.18 16.63; Ga15 0.95 1.52 16.06; Ga18 3.67 3.18 16.01; Ga19 0.95 4.83 16.06; H125 1.86 3.18 17.65; H127 0.39 3.20 19.06", "the saddle": "N5 1.82 3.18 16.54; Ga15 0.95 1.51 16.06; Ga18 3.68 3.18 16.00; Ga19 0.95 4.85 16.06; H125 1.87 3.18 17.90; H127 1.93 3.18 18.77", "the path's end": "N5 1.82 3.18 16.44; Ga15 0.94 1.50 16.07; Ga18 3.68 3.18 16.00; Ga19 0.94 4.85 16.07; H125 2.34 3.17 18.85; H127 2.56 3.17 19.57"}, "run_times": ["relaxations with the learned potential PET-MAD and D3(BJ) (126 atoms): 21 s on 8 vCPUs (Intel Xeon).", "search for the step's paths with the learned potential PET-MAD and D3(BJ) (127 atoms): 406 s on 16 vCPUs (AMD EPYC).", "r²SCAN+rVV10 relaxation in our DFT code, with the learned potential PET-MAD choosing the steps, 3 runs (125 to 127 atoms): 219 to 730 s each on 16 vCPUs (AMD EPYC, Intel Xeon).", "r²SCAN+rVV10 single point in our DFT code, with a search for lower electronic states, 7 runs (125 to 127 atoms): 226 to 810 s each on 16 vCPUs (AMD EPYC, Intel Xeon).", "r²SCAN+rVV10 relaxation of a molecule in our DFT code, with the learned potential PET-MAD choosing the steps, 2 runs (1 to 2 atoms): 21 to 35 s each on 8 vCPUs (AMD EPYC, AMD EPYC 9755).", "r²SCAN+rVV10 single point of a molecule in our DFT code, with a search for lower electronic states, 2 runs (1 to 2 atoms): 29 to 34 s each on 8 vCPUs (AMD EPYC, AMD EPYC 9755).", "r²SCAN+rVV10 search for saddles and their ends in our DFT code, with the learned potential PET-MAD choosing the steps (127 atoms): 6,062 s on 16 vCPUs (Intel Xeon).", "rev-vdW-DF2 single point of a molecule in our DFT code, with a search for lower electronic states, 2 runs (1 to 2 atoms): 10 to 19 s each on 8 vCPUs (AMD EPYC, Intel Xeon).", "RPBE single point of a molecule in our DFT code, with a search for lower electronic states, 2 runs (1 to 2 atoms): 7 to 11 s each on 8 vCPUs (AMD EPYC, Intel Xeon).", "HSE06-D3(BJ) single point of a molecule in our DFT code, with a search for lower electronic states, 2 runs (1 to 2 atoms): 8 to 17 s each on 8 vCPUs (AMD EPYC, Intel Xeon).", "rev-vdW-DF2 single point in our DFT code, with a search for lower electronic states (126 atoms): 204 s on 16 vCPUs (Intel Xeon).", "RPBE single point in our DFT code, with a search for lower electronic states (126 atoms): 133 s on 16 vCPUs (Intel Xeon).", "HSE06-D3(BJ) single point in our DFT code, with a search for lower electronic states (126 atoms): 996 s on 16 vCPUs (Intel Xeon).", "rev-vdW-DF2 single points on 4 structures in our DFT code, with a search for lower electronic states (127 atoms): 607 s on 16 vCPUs (AMD EPYC).", "RPBE single points on 4 structures in our DFT code, with a search for lower electronic states (127 atoms): 835 s on 16 vCPUs (Intel Xeon).", "HSE06-D3(BJ) single points on 4 structures in our DFT code, with a search for lower electronic states (127 atoms): 3,333 s on 32 vCPUs (AMD EPYC 9755).", "r²SCAN+rVV10 force constants by finite differences in our DFT code, 5 runs (125 to 127 atoms): 1,051 to 2,637 s each on 16 vCPUs (AMD EPYC, Intel Xeon).", "r²SCAN+rVV10 force constants by finite differences in our DFT code, 2 runs (1 to 2 atoms): 24 to 54 s each on 8 vCPUs (AMD EPYC, Intel Xeon)."]}